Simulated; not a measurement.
{"formula": "C5H5ClCuN3O2", "space_group": "P2_1/c", "property": "Bader charges", "method": {"name": "r²SCAN+rVV10, with Bader's analysis of the density", "program": "our DFT code", "known_error": "In our tests on over 100 crystals, our DFT code's and VASP's mean charges of an element differed by 0.01 e in the median, and by about 0.3 e at most, in perchlorates, where our DFT code's match a calculation with all the electrons."}, "notes": ["Sites are numbered by element in the order of the structure's list, and are given only where an element's atoms differ by 0.05 e or more.", "A Bader charge is not an oxidation state: in a salt it's usually smaller, and in an alloy it also counts how the atoms share the space.", "Our own script averages the atoms' charges, and gives any maximum of the density on a bond between two like atoms of a non-metal or metalloid to those atoms.", "The remaining notes are on the crystal's structure and ground state.", "r²SCAN+rVV10 puts Cu's and Ag's filled d levels too high, so such a compound's gap is typically 0.6 to 1.1 eV too narrow, and can close."], "structure": {"cell": {"a": 3.619, "b": 15.3, "c": 13.074, "beta": 92.43}, "sites": [["Cu", "4e", 0.1516, 0.0206, 0.4139], ["C", "4e", 0.0822, 0.2369, 0.2114], ["C", "4e", 0.093, 0.698, 0.0918], ["C", "4e", 0.0734, 0.6992, 0.7316], ["C", "4e", 0.1447, 0.1531, 0.2544], ["C", "4e", 0.1648, 0.7193, 0.6312], ["O", "4e", 0.4079, 0.6749, 0.4806], ["O", "4e", 0.4196, 0.584, 0.6084], ["N", "4e", 0.0602, 0.1352, 0.3532], ["N", "4e", 0.2897, 0.0891, 0.2001], ["N", "4e", 0.3392, 0.6553, 0.5701], ["H", "4e", 0.1621, 0.2493, 0.134], ["H", "4e", 0.1623, 0.6813, 0.0144], ["H", "4e", 0.1254, 0.6348, 0.7627], ["H", "4e", 0.3366, 0.0296, 0.2317], ["H", "4e", 0.3683, 0.1002, 0.1277], ["Cl", "4e", 0.3559, 0.0711, 0.5961]], "relaxed_in": "r²SCAN+rVV10", "starting_structure": "a measured one from the Crystallography Open Database"}, "values": {"mean_charges_e": {"Cu": 0.64, "C": 0.4, "O": -0.52, "N": -0.77, "H": 0.27, "Cl": -0.66}, "charges_of_unlike_sites_e": {"C1": 0.02, "C2": 0.6, "C3": 0.01, "C4": 1.08, "C5": 0.29, "O1": -0.55, "O2": -0.5, "N1": -1.3, "N2": -1.29, "N3": 0.3, "H1": 0.11, "H2": 0.14, "H3": 0.13, "H4": 0.46, "H5": 0.5}, "mean_basin_volumes_Å3": {"Cu": 13.4, "C": 8.7, "O": 17.0, "N": 12.0, "H": 4.5, "Cl": 26.4}}, "ground_state": {"method": "r²SCAN+rVV10", "program": "our DFT code", "energy_above_hull_meV_per_atom": 350, "magnetic_order": "none"}, "notes_on_the_results": {"notes": ["The basins leave out 3% of the cell, where the density is under 0.001 electrons per bohr³."]}, "run_times": {"this_property": ["Our DFT code, r²SCAN+rVV10 single point with Bader charges (68 atoms, 60 k-points): 47 s on 16 vCPUs (AMD EPYC)."]}}